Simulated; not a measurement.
{"formula": "Sr3Pd4As4", "space_group": "Pmmm", "property": "electric field gradients and quadrupole couplings", "method": {"name": "r²SCAN", "program": "dft", "known_error": "In our tests on 74 crystals, 83 quadrupole couplings of various elements lay typically 10% from the measured ones, and within 25% four times in five, though small ones can be far off."}, "notes": ["The gradients are for atoms at rest. Vzz is the tensor's principal value of largest size. A coupling is the size of eQVzz/h, for the isotope's tabulated quadrupole moment Q (Stone, IAEA, INDC(NDS)-0833, 2021). A site's number counts its element's sites in the structure's order."], "caution": "Some of these results are doubtful; see the notes after them.", "values": {"sites": {"Sr1": {"Vzz_1e21_V_per_m2": 2.24, "asymmetry": 0.24, "isotope": "87Sr", "quadrupole_coupling_size_MHz": 16.5, "highest_NQR_line_MHz": 2.74}, "Sr2": {"Vzz_1e21_V_per_m2": 1.31, "asymmetry": 0.35, "isotope": "87Sr", "quadrupole_coupling_size_MHz": 9.67, "highest_NQR_line_MHz": 1.6}, "Pd1": {"Vzz_1e21_V_per_m2": null}, "Pd2": {"Vzz_1e21_V_per_m2": null}, "Pd3": {"Vzz_1e21_V_per_m2": null}, "As1": {"Vzz_1e21_V_per_m2": 6.18, "asymmetry": 0.37, "Vzz_axis": "along c (towards a neighbouring Pd)", "isotope": "75As", "quadrupole_coupling_size_MHz": 46.5, "highest_NQR_line_MHz": 23.8}, "As2": {"Vzz_1e21_V_per_m2": 21.2, "asymmetry": 0.24, "Vzz_axis": "along c (towards a neighbouring As)", "isotope": "75As", "quadrupole_coupling_size_MHz": 160, "highest_NQR_line_MHz": 80.6}}}, "structure": {"cell": {"a": 4.318, "b": 4.348, "c": 12.697}, "sites": [["Sr", "1a", 0, 0, 0], ["Sr", "2r", 0, 0.5, 0.2988], ["Pd", "1c", 0, 0, 0.5], ["Pd", "1h", 0.5, 0.5, 0.5], ["Pd", "2s", 0.5, 0, 0.1903], ["As", "2s", 0.5, 0, 0.3859], ["As", "2t", 0.5, 0.5, 0.1008]], "relaxed_in": "r²SCAN", "starting_structure": "a calculated one from the Open Quantum Materials Database"}, "ground_state": {"method": "r²SCAN", "program": "dft", "energy_above_hull_meV_per_atom": 0, "magnetic_order": "none"}, "notes_on_the_results": {"notes": ["In 10²¹ V/m², Vzz comes out as +5.38 (asymmetry 0.27) at Pd1, +5.76 (asymmetry 0.43) at Pd2 and +12.2 (asymmetry 0.15) at Pd3. That isn't given as a value, since it's what is left of large parts that cancel, on which our codes have disagreed.", "By Löwdin's projections, As1's p orbital along the axis of Vzz holds 1.14 electrons, and the two across it 1.28 each on average; As2's p orbital along the axis of Vzz holds 1.00 electrons, and the two across it 1.36 each on average. These counts move charge from anions to cations, so they compare only between sites with like neighbours, and to about 0.03 electron. In our tests such counts followed large changes of a gradient, but not always those of about 10%.", "At Sr1 and Sr2, a coarser mesh of k-points may change the gradient by up to a quarter, or by 0.04 × 10²¹ V/m² where it is small."]}, "run_times": {"this_property": ["r²SCAN single point with electric field gradients (11 atoms, 768 k-points): 18 s on 16 vCPUs (AMD EPYC).", "r²SCAN single point with electric field gradients (11 atoms, 378 k-points): 35 s on 4 vCPUs (AMD EPYC).", "r²SCAN single point (11 atoms, 378 k-points): 37 s on 4 vCPUs (AMD EPYC).", "Together these used 9.6 vCPU-minutes."]}}